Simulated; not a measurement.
{"formula": "CuC3N3H4Cl", "space_group": "P-1", "property": "band gap under pressure", "method": {"name": "r²SCAN+rVV10, from cells of slightly less and more volume with the shape and atoms relaxed, at 0 K", "program": "dft", "known_error": "In our tests of r²SCAN on nine mostly stiff crystals without moments, the gap's dE/d ln V was on average 1.0 eV from the measured one and its dE/dP 7 meV per GPa, though a soft crystal's error per GPa can be many times that."}, "notes": ["Its molecules, chains or layers are only weakly bound to one another, so the modulus, and any slope per GPa, is rough.", "The remaining notes are on the crystal's structure and ground state.", "r²SCAN binds monovalent Cu in halides too weakly against divalent Cu and the metal, by 0.3 to 0.5 eV for each Cu atom in our tests against measurement. So it makes the real CuCl, CuBr and CuI unstable, and halides with less Cu too stable.", "r²SCAN+rVV10 puts Cu's and Ag's filled d levels too high, so such a compound's gap is typically 0.6 to 1.1 eV too narrow, and can close."], "caution": "Some of these results are doubtful; see the notes after them.", "values": {"gap_slope_with_pressure_meV_per_GPa": 88.3, "gap_slope_with_log_volume_eV": -1.34, "least_direct_gap_slope_with_log_volume_eV": -0.64, "hydrostatic_bulk_modulus_GPa": 15.2}, "structure": {"cell": {"a": 6.503, "b": 6.576, "c": 6.653, "alpha": 81.19, "beta": 66.52, "gamma": 87.49}, "sites": [["Cu", "2i", 0.0062, 0.2683, 0.4738], ["C", "2i", 0.2579, 0.8032, 0.7881], ["C", "2i", 0.3009, 0.1343, 0.7116], ["C", "2i", 0.456, 0.0472, 0.1063], ["N", "2i", 0.1222, 0.8714, 0.6906], ["N", "2i", 0.1487, 0.0843, 0.6436], ["N", "2i", 0.3739, 0.9626, 0.8023], ["H", "2i", 0.28, 0.6453, 0.8477], ["H", "2i", 0.3065, 0.9628, 0.2288], ["H", "2i", 0.3665, 0.2874, 0.6928], ["H", "2i", 0.4163, 0.2088, 0.077], ["Cl", "2i", 0.2804, 0.533, 0.2952]], "relaxed_in": "r²SCAN+rVV10", "starting_structure": "a measured one from the Crystallography Open Database"}, "ground_state": {"method": "r²SCAN+rVV10", "program": "dft", "energy_above_hull_meV_per_atom": 238, "band_gap_eV": 2.39, "magnetic_order": "none"}, "notes_on_the_results": {"notes": ["With 2% less and more volume (steps of 0.02 in ln V), and the shape and atoms relaxed, the pressure changes by +0.33 and −0.28 GPa, which is a bulk modulus of 15.2 GPa. Each 1% of volume changes a by −0.23%, b by 0.04% and c by 0.84%, and the angles too.", "The r²SCAN+rVV10 gap changes by +30 meV when squeezed and by −24 meV when stretched, so dE/d ln V is −1.34 eV and dE/dP is 88.3 meV per GPa.", "The least direct gap changes by +15 meV when squeezed and by −11 meV when stretched, so its dE/d ln V is −0.64 eV and its dE/dP is 42.0 meV per GPa.", "A slope of under 1 eV in the volume is within the method's error, so even its sign is unsure.", "The remaining notes are on the crystal's structure and ground state.", "Its volume ends 6% smaller than in the measured structure from which it began. The calculation leaves out thermal and zero-point expansion."]}, "run_times": {"this_property": ["r²SCAN+rVV10 relaxation in a fixed cell, 11 runs (24 atoms, 150 k-points): from 17 s (1 step) to 84 s (8 steps) on 16 vCPUs, summing to 7.9 min.", "r²SCAN+rVV10 single point with band energies, 3 runs (24 atoms, bands at 70 k-points): from 10 s (36 k-points) to 11 s (48 k-points) on 16 vCPUs (AMD EPYC), summing to 32 s.", "Together these used 2.2 vCPU-hours."]}}